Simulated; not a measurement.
{"formula": "C15H9ClO", "space_group": "P2_1", "property": "band gap", "method": {"name": "HSE06, without phonons or spin–orbit coupling, but for the values that name the coupling", "program": "dft", "known_error": ""}, "notes": ["Coordinates of k are in the reciprocal axes of the conventional cell."], "values": {"band_gap_eV": 2.46, "gap_type": "direct", "valence_top_at": "zone-boundary point k = (0, 0, 0.5)", "conduction_bottom_at": "zone-boundary point k = (0, 0, 0.5)", "least_direct_gap_eV": 2.46, "band_gap_with_spin_orbit_eV": 2.46}, "structure": {"cell": {"a": 3.763, "b": 10.383, "c": 13.434, "beta": 90.79}, "sites": [["C", "2a", 0.0373, 0, 0.2967], ["C", "2a", 0.0496, 0.1418, 0.3139], ["C", "2a", 0.0587, 0.7226, 0.8585], ["C", "2a", 0.0656, 0.733, 0.3116], ["C", "2a", 0.082, 0.2914, 0.772], ["C", "2a", 0.0775, 0.7397, 0.7553], ["C", "2a", 0.1002, 0.4262, 0.7804], ["C", "2a", 0.1767, 0.8174, 0.9238], ["C", "2a", 0.1868, 0.9398, 0.3808], ["C", "2a", 0.1972, 0.165, 0.4052], ["C", "2a", 0.2032, 0.8081, 0.3897], ["C", "2a", 0.217, 0.8554, 0.7189], ["C", "2a", 0.3012, 0.0425, 0.4522], ["C", "2a", 0.3224, 0.9292, 0.8851], ["C", "2a", 0.3433, 0.9495, 0.7832], ["H", "2a", 0.061, 0.1364, 0.1115], ["H", "2a", 0.0717, 0.6291, 0.3183], ["H", "2a", 0.156, 0.8049, 1.0036], ["H", "2a", 0.1918, 0.2326, 0.8317], ["H", "2a", 0.228, 0.4687, 0.8452], ["H", "2a", 0.2465, 0.2588, 0.4374], ["H", "2a", 0.2377, 0.8716, 0.6395], ["H", "2a", 0.3185, 0.762, 0.4547], ["H", "2a", 0.4593, 0.037, 0.7543], ["O", "2a", 0.4559, 0.0265, 0.5319], ["Cl", "2a", 0.4847, 0.0468, 0.9657]], "relaxed_in": "r²SCAN+rVV10", "starting_structure": "a measured one from the Crystallography Open Database"}, "ground_state": {"method": "r²SCAN+rVV10", "program": "dft", "energy_above_hull_meV_per_atom": 230, "band_gap_eV": 1.77, "magnetic_order": "none"}, "notes_on_the_results": {"notes": ["The valence bands are as high at Γ, to within 0.01 eV.", "Spin–orbit coupling doesn't change the gap in r²SCAN on this structure, and so is taken not to change HSE06's.", "The remaining notes are on the crystal's structure and ground state.", "Its volume ends 6% smaller than in the measured structure from which it began. The calculation leaves out thermal and zero-point expansion."]}, "run_times": {"this_property": ["HSE06 single point with band energies (52 atoms, 24 k-points, bands at 4 k-points): 27 s on 32 vCPUs (AMD EPYC).", "r²SCAN single point, 2 runs (52 atoms): 5 s (20 k-points) and 24 s (84 k-points) on 16 vCPUs (AMD EPYC).", "r²SCAN single point with band energies, 2 runs (52 atoms, 20 k-points): 8 s (bands at 10 k-points) and 33 s (bands at 52 k-points) on 16 vCPUs.", "r²SCAN+SOC single point with band energies (52 atoms, 20 k-points, with a search for the band edges over many further k-points): 98 s on 16 vCPUs (AMD EPYC).", "Together these used 59 vCPU-minutes.", "Of these, the runs added for a study of the band edges with spin–orbit coupling (methods run: r²SCAN, r²SCAN+SOC) used 45 vCPU-minutes.", "A calculation may also rest on runs that weren't added for it."]}}